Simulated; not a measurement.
{"formula": "PbHgTi2O6", "space_group": "C2/c", "property": "orbital make-up of the electronic states", "method": {"name": "r²SCAN, with Löwdin's projections of the states", "program": "our DFT code", "known_error": "In our tests on 61 crystals, our DFT code and VASP agreed within 0.05 eV on a centre and 1 point on a share nine times in ten, but another choice of orbitals often changes a share by 10 to 60% of itself, and typically moves a centre by 0.1 eV, or by 0.3 for an early metal's d and 0.7 for a metal's p."}, "notes": ["Our DFT code projects the states on free atoms' orbitals, made orthogonal by Löwdin's method, and our own script averages over energy, so counts and shares are approximate.", "A shell's centre is the mean energy of the middle 80% of its filled states, over all its element's atoms, and its marks are the means around their 10% and 90% points. Its count includes its share of the bonds, so a formally empty shell has one too.", "What a shell has below the lowest energy that is counted, as in the 2s bands of N, O and F, is left out, so its count can be short.", "Energies are from the valence-band top, and states are counted down to −12 eV, or −17 for Pb 6s and Hg 5d. A shell may have gaps between its marks, so its centre is a mean and needn't be a level. Weight in a distant band can pull a mark far out, and the centre too.", "The shares of the highest filled and the lowest empty state are means over any states that are degenerate with them. Those within 0.3 eV can differ, since a flatter band nearby can outweigh that state.", "The rest of the states lies in shells that aren't named, such as most elements' outer s, or in no orbital, as between the atoms. Most metals' empty p shells aren't projected on, so their neighbours' counts and shares take in part of that weight.", "These states are calculated without spin–orbit coupling, which would split Hg 5d and Pb 6p.", "The remaining notes are on the crystal's structure and ground state.", "The gap in r²SCAN is typically 20 to 30% too narrow, by our tests."], "values": {"filled_shells": {"Pb 6s": {"electrons_per_atom": 1.9, "centre_eV": -5.23, "lower_mark_eV": -7.2, "upper_mark_eV": -0.3}, "Pb 6p": {"electrons_per_atom": 0.8, "centre_eV": -3.26, "lower_mark_eV": -4.8, "upper_mark_eV": -1.5}, "Hg 5d": {"electrons_per_atom": 9.7, "centre_eV": -6.0, "lower_mark_eV": -7.0, "upper_mark_eV": -3.8}, "Ti 3d": {"electrons_per_atom": 2.0, "centre_eV": -3.48, "lower_mark_eV": -5.0, "upper_mark_eV": -1.7}, "O 2p": {"electrons_per_atom": 4.9, "centre_eV": -2.82, "lower_mark_eV": -5.1, "upper_mark_eV": -1.2}}, "shares_within_0.3_eV_of_the_valence_band_top_percent": {"O 2p": 62, "Pb 6s": 23, "Ti 3d": 8, "Pb 6p": 3, "Hg 5d": 1, "the rest": 3}, "shares_within_0.3_eV_of_the_conduction_band_bottom_percent": {"Ti 3d": 42, "O 2p": 10, "Pb 6p": 8, "Hg 5d": 3, "Pb 6s": 1, "the rest": 36}, "shares_of_the_highest_filled_state_percent": {"O 2p": 64, "Pb 6s": 23, "Ti 3d": 7, "Pb 6p": 3, "Hg 5d": 1, "the rest": 3}, "shares_of_the_lowest_empty_state_percent": {"Ti 3d": 34, "Pb 6p": 16, "O 2p": 8, "Hg 5d": 3, "Pb 6s": 1, "the rest": 38}}, "structure": {"cell": {"a": 9.437, "b": 11.268, "c": 6.429, "beta": 114.54}, "sites": [["Pb", "4e", 0, 0.0925, 0.25], ["Hg", "4e", 0, 0.7434, 0.25], ["Ti", "8f", 0.1489, 0.4289, 0.1867], ["O", "8f", 0.1115, 0.4585, 0.4524], ["O", "8f", 0.1171, 0.2743, 0.0927], ["O", "8f", 0.1432, 0.0639, 0.6794]], "relaxed_in": "r²SCAN", "starting_structure": "a calculated one from the Alexandria database"}, "ground_state": {"method": "r²SCAN", "program": "our DFT code", "energy_above_hull_meV_per_atom": 65, "magnetic_order": "none"}, "run_times": {"this_property": ["Our DFT code, r²SCAN single point with density of states (20 atoms, 80 k-points, 640-point k-mesh for the density of states): 76 s on 16 vCPUs (Intel Xeon)."]}}